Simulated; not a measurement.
{"formula": "V2CP", "space_group": "P6_3/mmc", "property": "surface energy and work function", "of": {"face": "(1 0 -1 1)", "terminations": ["V, with C at 1.11 Å beneath it as cut", "P, with V at 0.47 Å and C at 1.08 Å beneath it as cut"]}, "method": {"name": "r²SCAN on a slab", "program": "dft", "known_error": "In our r²SCAN tests, work functions were 0.2 eV too low on average and up to 0.7 (37 faces of 16 crystals), and five elements' mean surface energies within 21% of measurement; compounds' are untested."}, "notes": ["The surface stress is rough: in our test on one face of a metal, it went from 0.8 to 1.9 N/m with the mesh and the thickness.", "The cut isn't flat, but goes round some atoms.", "The cut breaks 38.0 V–V (2.77 to 3.28 Å), 14.6 V–P (2.41 Å) and 11.7 V–C (2.07 Å) bonds per nm², for the two new faces together.", "The slab's two sides differ, so its energy and stress are their means, and any pair of numbers is in the order of the terminations.", "The slab is bare and stoichiometric. A learned potential (PET-OMat) chose its cut and starting positions, from which r²SCAN relaxed it, with its middle held. A reconstruction may have been missed, and no other thickness was tried."], "structure": {"cell": {"a": 3.067, "c": 10.817}, "sites": [["V", "4f", "1/3", "2/3", 0.5984], ["C", "2a", 0, 0, 0], ["P", "2c", "1/3", "2/3", 0.25]], "relaxed_in": "r²SCAN", "starting_structure": "a calculated one from the Materials Project", "slab": {"atoms": 32, "thickness_A": 10.3, "surface_cell": {"a": 3.07, "b": 11.24, "gamma": 82.2}}}, "values": {"mean_surface_energy_J_per_m2": 2.1, "work_function_eV": [3.38, 4.76], "mean_tensile_surface_stress_averaged_over_directions_N_per_m": 2.6, "outer_atoms_move_out_from_slab_middle_A": [{"V": -0.3}, {"P": 0.12}]}, "ground_state": {"method": "r²SCAN", "program": "dft", "energy_above_hull_meV_per_atom": 0, "magnetic_order": "none"}, "run_times": {"this_property": ["The learned potential PET-OMat, first guess at the structure, which DFT may not use (8 atoms): 8 s on 4 vCPUs (Intel Xeon).", "The learned potential PET-OMat, screening and relaxations of candidate slabs, 3 runs (at most 112 atoms): from 18 s (1 face) to 3.3 min (13 faces) on 16 vCPUs (AMD EPYC), summing to 4.4 min.", "r²SCAN relaxation in a fixed cell, 3 runs (cell with vacuum): from 15 s (16 atoms, 84 k-points, 4 steps) to 73 s (32 atoms, 48 k-points, 5 steps) on 16 vCPUs (AMD EPYC), summing to 2.1 min.", "r²SCAN relaxation in a fixed cell (8 atoms, 144 k-points, cell with vacuum, 4 steps): 15 s on 4 vCPUs (AMD EPYC).", "r²SCAN single point, 4 runs: from 18 s (16 atoms, 1,188 k-points) to 1.9 min (32 atoms, 90 k-points, cell with vacuum) on 16 vCPUs (AMD EPYC), summing to 3.1 min.", "r²SCAN single point, 4 runs (8 atoms): from 13 s (324 k-points, cell with vacuum) to 68 s (2,340 k-points) on 4 vCPUs (AMD EPYC), summing to 2.1 min.", "Together these used 2.7 vCPU-hours.", "These runs were for 4 cuts of its faces together."]}}